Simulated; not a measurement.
{"formula": "CrNiAs", "space_group": "P-62m", "property": "relaxed structure and formation energy", "method": {"name": "r²SCAN", "program": "dft", "known_error": "On magnetic metals in our tests, it missed measured formation enthalpies by 0.08 eV per atom and volumes by 2% on average. Its competing phases and elements may have used any of our builds. Put on one zero, their energies agreed within 0.13 meV per atom in nine of ten, but about one magnetic run in fifty ended in another state."}, "notes": ["A learned potential took the relaxation's first steps, and DFT finished it. No distortion of lower symmetry was looked for, except any that an order of spins or orbitals brings, so the crystal may be unstable against one.", "The hull is built from a list of measured and predicted phases of these elements, in the same method. Most of those were relaxed by a learned potential and then loosely by DFT, which in a few left the potential's cell as it was.", "In our tests the cohesive energies of 22 transition metals missed by 0.4 eV per atom on average, and a compound carries its elements' errors in proportion.", "The states at the Fermi level are averaged over about 0.1 eV.", "A label such as As1 counts that element's sites, in the structure's order.", "r²SCAN puts the magnetic metals Cr, Fe and Co too low in energy beside many of their compounds, so one that has been made can seem unstable, most of all where that element is among its competing phases. In our tests, the formation energies of CoSb, Co₂P, Zr₂Co, HfCo₂, FeGe, FeSi and Cr₃Si lay about 0.1 to 0.2 eV per atom above measured ones, but those of Pt's alloys with Cr or Fe (CrPt₃, FePt, FePt₃ and Fe₃Pt) lay about as far below.", "r²SCAN can give a metal moments that are too large, or that the real one lacks, and can choose the wrong order.", "r²SCAN's large moments on Cr made several metals' volumes over 5% too large in our tests."], "values": {"formation_energy_eV_per_atom": -0.336, "energy_above_hull_meV_per_atom": 0, "cohesive_energy_eV_per_atom": 4.01, "band_gap_eV": 0.0, "states_at_fermi_level_per_eV_per_atom": 0.26, "unenhanced_sommerfeld_coefficient_mJ_per_K2_per_mol_of_atoms": 0.61, "density_g_per_cm3": 7.62, "volume_Å3_per_atom": 13.48, "magnetic_order": "ferromagnetic", "kind_of_order_is_decided_in_this_method": true, "net_moment_μB_per_formula_unit": 3.15, "dimensions_of_bonding": 3, "is_polar": false, "nearest_neighbours_Å": {"Ni–As": 2.35, "Cr–As": 2.52}, "neighbours": {"Cr": "5 As (1 at 2.52 and 4 at 2.62 Å) and 6 Ni (2 at 2.78 and 4 at 2.86 Å)", "Ni": "4 As (2 at 2.35 and 2 at 2.41 Å), 2 Ni at 2.73 Å and 6 Cr (2 at 2.78 and 4 at 2.86 Å) [NiAs₄ tetrahedron, angles 98 to 115°]", "As1": "6 Ni at 2.41 Å and 3 Cr at 2.52 Å [AsNi₆Cr₃ tricapped trigonal prism]", "As2": "3 Ni at 2.35 Å and 6 Cr at 2.62 Å [AsNi₃Cr₆ tricapped trigonal prism]"}, "shortest_distances_of_other_pairs_Å": {"Cr–Cr": 3.26}, "lowest_mixture_of_other_formulas": [{"formula": "CrAs", "space_group": "P6_3/mmc", "share_of_atoms": 0.667, "formation_energy_eV_per_atom": -0.404, "structure_is_from": "the Materials Project"}, {"formula": "Ni", "share_of_atoms": 0.333}], "energy_above_that_mixture_meV_per_atom": -67}, "measured": ["Measured at an unlisted temperature: a = 6.102 Å and c = 3.654 Å (Nylund et al., Journal of Solid State Chemistry, 1972; COD 1008978). The relaxed volume is 3.0% larger. In the measured cell, the relaxed fractional coordinates put every atom within 0.13 Å of its measured place. One As atom's 3 nearest Cr in the measured crystal lie at a mean of 2.61 Å, and in the relaxed one the same atoms lie at a mean of 2.52 Å. Either the calculation or the measurement may be at fault, since published coordinates are often much less sure than the cell.", "The measured magnetic order is ferromagnetic, at 4.2 K, by magnetometry, on a polycrystal (Stadnik et al., Journal of Physics: Condensed Matter, 2008).", "The measured net moment is 1.11 μB per formula unit, at 4.2 K, from magnetisation, by an Arrott plot, on a polycrystal (Stadnik et al., Journal of Physics: Condensed Matter, 2008).", "The measured Curie temperature is 171.9 K, from magnetisation, by Arrott plots, on a polycrystal (Stadnik et al., Journal of Physics: Condensed Matter, 2008).", "A real order can be non-collinear, or repeat over a longer distance than any of the few arrangements that are calculated.", "A measured moment includes the orbital part, which a calculation without spin–orbit coupling leaves out.", "Measured: saturation moment per atom 0.3713 μB (powder, 4.2 K, SQUID magnetometry).", "Measured: volume 13.09 Å³/atom (diffraction)."], "structure": {"cell": {"a": 6.204, "c": 3.639}, "sites": [["Cr", "3f", 0.4065, 0, 0], ["Ni", "3g", 0.7459, 0, 0.5], ["As", "1a", 0, 0, 0], ["As", "2d", "1/3", "2/3", 0.5]], "relaxed_in": "r²SCAN", "before_relaxation": {"source": "a measured one from the Crystallography Open Database", "space_group": "P-62m", "cell": {"a": 6.102, "c": 3.654}, "sites": [["Cr", "3f", 0.4271, 0, 0], ["Ni", "3g", 0.7485, 0, 0.5], ["As", "1a", 0, 0, 0], ["As", "2d", "1/3", "2/3", 0.5]]}}, "notes_on_the_results": {"notes": ["Through its 5 As, Cr shares edges with 6 Cr and 6 Ni, and corners with 10 Cr (Cr–As–Cr 120 to 138°) and 6 Ni. Through its 4 As, Ni shares edges with 6 Cr and 2 Ni, and corners with 6 Cr and 10 Ni (Ni–As–Ni 98 to 142°).", "The formation energy is relative to antiferromagnetic bcc Cr, ferromagnetic fcc Ni and black As (not its usual form).", "Another structure of this formula, one built by analogy with a form of MnNiAs, in space group Pnma, lies 2 meV per atom below the crystal, which counts as a tie, and has nearly the same volume.", "The relaxed crystal is itself among the listed phases, one from the Materials Project, and the Materials Project or the COD lists a sample in its space group.", "Its electrons could fill whole bands, but these overlap the next by at least 1.18 eV."]}, "run_times": {"relaxation_and_ground_state": ["r²SCAN single point, 6 runs (9 atoms, spin-polarised): from 13 s (112 k-points) to 50 s (896 k-points) on 4 vCPUs (AMD EPYC), summing to 3.0 min.", "r²SCAN single point, 10 runs (spin-polarised): from 15 s (9 atoms, 539 k-points, light settings) to 41 s (36 atoms, 147 k-points, light settings) on 16 vCPUs, summing to 4.5 min.", "r²SCAN relaxation, 3 runs (spin-polarised): from 17 s (9 atoms, 360 k-points, 5 steps) to 39 s (18 atoms, 162 k-points, 6 steps) on 16 vCPUs (AMD EPYC), summing to 84 s.", "r²SCAN single point with band energies (9 atoms, 896 k-points, bands at 180 k-points, spin-polarised): 34 s on 16 vCPUs (AMD EPYC).", "Together these used 1.9 vCPU-hours."]}}